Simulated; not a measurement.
{"material": "amorphous Al₀.₆B₀.₄O₁.₅ on GaN", "family": "amorphous insulators on GaN and silicon carbide", "design": {"channel": "GaN", "host": "Al", "guest": "B", "share": 0.4, "nitrogen": 0}, "what": "one periodic stack of amorphous Al₀.₆B₀.₄O₁.₅ and GaN(0001), with two interfaces", "formula": "Al31Ga120B21H18N120O87", "method": "Quenched from the melt with the learned potential PET-MAD, and partly relaxed in r²SCAN with the channel's inner planes held. The barriers use this stack's line-up, HSE06 edges for the channel, and dielectric-dependent PBE0 edges for the vibrating glass. The channel is two mirrored halves, whose backs are capped with hydrogen and face each other across a gap.", "check_against_measurements": {"summary": "Barriers for holes were compared with 18 photoemission values from three groups, mostly of simple oxides on GaN. A change of insulator within one group's values was 0.63 eV off, against 1.03 eV for predicting no change, but among the metal oxides alone it was hardly better than predicting no change. Barriers for electrons failed the same check (1.6 eV off, no better than no change), and oxynitrides, the interface's own dipole and the other properties are unchecked.", "properties": {"barrier for holes": {"bar": "missed, with an error in a change of 0.63 eV, where 0.5 was allowed and predicting no change gives 1.03", "least_change_taken_as_resolved": "0.65 eV"}}, "failed": {"barrier for electrons": "an error in a change of 1.63 eV, against a bar of 0.50 and 1.60 for predicting no change"}}, "known_limit": "Against 12 measured cases on GaN and SiC, ten of this method's conduction edges were within about 0.8 eV, as often high as low. MgO's was about 3 eV too low, and that of an oxide of Al and Ti 1.5 eV too high. So a change in the barrier for electrons between insulators was no better than predicting none.", "caveats": ["By our own rule, a cell is partly crystallised if its cations' strongest Bragg peak is over half a perfect crystal's. Glassy ones have 0.15 to 0.4 of it, and some lie between.", "The hybrid's gaps of these glasses can miss those of real films by about 2 eV either way. Silica's is 9.9 eV against a measured 8.9 (Afanas'ev and Stesmans, 2000), and MgO's barriers on GaN are 2.3 eV for holes and 0.1 for electrons, against a measured 1.2 and 2.8 (Supardan and colleagues, 2019)."], "against_photoemission": "This very pair wasn't compared. In the check's Al₂O₃ on GaN, the insulator's conduction edge over the channel's valence edge is 0.13 eV above the median of 3 series of measurements (whose values span 0.8 eV), and the barrier for holes is within 0.1 eV of the median of 2 series of measurements (whose values span 0.8 eV). In the check's Al₀.₆₄Ti₀.₃₆O₁.₆₈ on GaN, the insulator's conduction edge over the channel's valence edge is 1.55 eV above one group's measured value, and the barrier for holes is 0.66 eV above one group's measured value. This design may miss by another amount.", "quench_ps": 13.8, "partly_crystallised": false, "strongest_bragg_peak_of_the_cations": 0.181, "barriers_ev": {"electrons": 3.225, "holes": 1.945}, "r2scan_gap_at_one_k_point_ev": 2.088, "largest_force_left_ev_angstrom": 0.106, "structure_from_learned_potential": {"lattice_angstrom": [[9.567, 5.524, 0.0], [-9.567, 5.524, 0.0], [0.0, 0.0, 46.044]], "sites_fractional": [["Ga", 0.0044, 0.508, 0.6074], ["Ga", 0.1653, 0.8275, 0.6085], ["Ga", 0.0002, 0.9989, 0.6087], ["Ga", 0.1643, 0.3388, 0.611], ["Ga", 0.3451, 0.6691, 0.6108], ["Ga", 0.3331, 0.1648, 0.609], ["Ga", 0.5017, 0.5011, 0.6102], ["Ga", 0.6663, 0.8407, 0.6089], ["Ga", 0.4971, 0.999, 0.6073], ["Ga", 0.6678, 0.3392, 0.6096], ["Ga", 0.8339, 0.6755, 0.6088], ["Ga", 0.8327, 0.1723, 0.6088], ["N", 0.176, 0.6659, 0.5953], ["N", 0.3293, 0.9973, 0.5953], ["N", 0.1662, 0.1696, 0.5968], ["N", 0.3346, 0.4987, 0.5961], ["N", 0.5011, 0.8365, 0.594], ["N", 0.4988, 0.3309, 0.5957], ["N", 0.6661, 0.6733, 0.5955], ["N", 0.8346, 0.0059, 0.596], ["N", 0.6647, 0.1704, 0.5955], ["N", 0.8337, 0.5065, 0.5955], ["N", 0.0041, 0.8354, 0.5942], ["N", 0.9965, 0.3366, 0.5951], ["Ga", 0.1689, 0.6666, 0.5529], ["Ga", 0.3325, 0.9995, 0.5527], ["Ga", 0.1666, 0.1674, 0.5536], ["Ga", 0.3335, 0.4998, 0.5537], ["Ga", 0.4997, 0.8329, 0.5524], ["Ga", 0.4999, 0.3331, 0.5532], ["Ga", 0.6663, 0.6675, 0.5532], ["Ga", 0.8332, 0.0005, 0.5531], ["Ga", 0.6666, 0.1675, 0.5529], ["Ga", 0.8331, 0.5009, 0.553], ["Ga", 0.0006, 0.8334, 0.5525], ["Ga", 0.9998, 0.3335, 0.5528], ["N", 0.0, 0.5, 0.5391], ["N", 0.1667, 0.8333, 0.5391], ["N", 0.0, 0.0, 0.5391], ["N", 0.1667, 0.3333, 0.5391], ["N", 0.3333, 0.6667, 0.5391], ["N", 0.3333, 0.1667, 0.5391], ["N", 0.5, 0.5, 0.5391], ["N", 0.6667, 0.8333, 0.5391], ["N", 0.5, 0.0, 0.5391], ["N", 0.6667, 0.3333, 0.5391], ["N", 0.8333, 0.6667, 0.5391], ["N", 0.8333, 0.1667, 0.5391], ["Ga", 0.0, 0.5, 0.4966], ["Ga", 0.1667, 0.8333, 0.4966], ["Ga", 0.0, 0.0, 0.4966], ["Ga", 0.1667, 0.3333, 0.4966], ["Ga", 0.3333, 0.6667, 0.4966], ["Ga", 0.3333, 0.1667, 0.4966], ["Ga", 0.5, 0.5, 0.4966], ["Ga", 0.6667, 0.8333, 0.4966], ["Ga", 0.5, 0.0, 0.4966], ["Ga", 0.6667, 0.3333, 0.4966], ["Ga", 0.8333, 0.6667, 0.4966], ["Ga", 0.8333, 0.1667, 0.4966], ["N", 0.1667, 0.6667, 0.4827], ["N", 0.3333, 1.0, 0.4827], ["N", 0.1667, 0.1667, 0.4827], ["N", 0.3333, 0.5, 0.4827], ["N", 0.5, 0.8333, 0.4827], ["N", 0.5, 0.3333, 0.4827], ["N", 0.6667, 0.6667, 0.4827], ["N", 0.8333, 1.0, 0.4827], ["N", 0.6667, 0.1667, 0.4827], ["N", 0.8333, 0.5, 0.4827], ["N", 0.0, 0.8333, 0.4827], ["N", 1.0, 0.3333, 0.4827], ["Ga", 0.1667, 0.6667, 0.4401], ["Ga", 0.3333, 1.0, 0.4401], ["Ga", 0.1667, 0.1667, 0.4401], ["Ga", 0.3333, 0.5, 0.4401], ["Ga", 0.5, 0.8333, 0.4401], ["Ga", 0.5, 0.3333, 0.4401], ["Ga", 0.6667, 0.6667, 0.4401], ["Ga", 0.8333, 1.0, 0.4401], ["Ga", 0.6667, 0.1667, 0.4401], ["Ga", 0.8333, 0.5, 0.4401], ["Ga", 0.0, 0.8333, 0.4401], ["Ga", 1.0, 0.3333, 0.4401], ["N", 0.0, 0.5, 0.4262], ["N", 0.1667, 0.8333, 0.4262], ["N", 0.0, 0.0, 0.4262], ["N", 0.1667, 0.3333, 0.4262], ["N", 0.3333, 0.6667, 0.4262], ["N", 0.3333, 0.1667, 0.4262], ["N", 0.5, 0.5, 0.4262], ["N", 0.6667, 0.8333, 0.4262], ["N", 0.5, 0.0, 0.4262], ["N", 0.6667, 0.3333, 0.4262], ["N", 0.8333, 0.6667, 0.4262], ["N", 0.8333, 0.1667, 0.4262], ["Ga", 0.0, 0.5, 0.3837], ["Ga", 0.1667, 0.8333, 0.3837], ["Ga", 0.0, 0.0, 0.3837], ["Ga", 0.1667, 0.3333, 0.3837], ["Ga", 0.3333, 0.6667, 0.3837], ["Ga", 0.3333, 0.1667, 0.3837], ["Ga", 0.5, 0.5, 0.3837], ["Ga", 0.6667, 0.8333, 0.3837], ["Ga", 0.5, 0.0, 0.3837], ["Ga", 0.6667, 0.3333, 0.3837], ["Ga", 0.8333, 0.6667, 0.3837], ["Ga", 0.8333, 0.1667, 0.3837], ["N", 0.1667, 0.6667, 0.3698], ["N", 0.3333, 1.0, 0.3698], ["N", 0.1667, 0.1667, 0.3698], ["N", 0.3333, 0.5, 0.3698], ["N", 0.5, 0.8333, 0.3698], ["N", 0.5, 0.3333, 0.3698], ["N", 0.6667, 0.6667, 0.3698], ["N", 0.8333, 1.0, 0.3698], ["N", 0.6667, 0.1667, 0.3698], ["N", 0.8333, 0.5, 0.3698], ["N", 0.0, 0.8333, 0.3698], ["N", 1.0, 0.3333, 0.3698], ["H", 0.3333, 1.0, 0.3477], ["H", 0.1667, 0.1667, 0.3477], ["H", 0.3333, 0.5, 0.3477], ["H", 0.5, 0.8333, 0.3477], ["H", 0.6667, 0.6667, 0.3477], ["H", 0.6667, 0.1667, 0.3477], ["H", 0.8333, 0.5, 0.3477], ["H", 0.0, 0.8333, 0.3477], ["H", 1.0, 0.3333, 0.3477], ["Ga", 0.0024, 0.4985, 0.003], ["Ga", 0.17, 0.83, 0.999], ["Ga", 0.0039, 0.0027, 0.998], ["Ga", 0.1659, 0.3275, 0.0035], ["Ga", 0.3307, 0.6639, 0.9992], ["Ga", 0.3281, 0.1564, 0.0001], ["Ga", 0.5057, 0.4958, 0.0006], ["Ga", 0.6686, 0.8254, 0.0002], ["Ga", 0.5032, 0.9935, 0.0023], ["Ga", 0.6657, 0.3235, 0.9977], ["Ga", 0.8348, 0.6575, 0.9955], ["Ga", 0.8315, 0.1766, 0.0007], ["N", 0.1699, 0.6676, 0.0154], ["N", 0.3355, 0.9934, 0.0142], ["N", 0.1645, 0.1604, 0.0154], ["N", 0.3367, 0.4985, 0.0123], ["N", 0.5016, 0.8256, 0.0142], ["N", 0.4969, 0.3253, 0.0137], ["N", 0.6734, 0.6624, 0.0136], ["N", 0.8342, 0.0023, 0.0111], ["N", 0.6607, 0.1622, 0.0157], ["N", 0.8291, 0.4938, 0.0126], ["N", 0.9987, 0.8313, 0.0104], ["N", 0.0031, 0.3332, 0.0165], ["Ga", 0.1679, 0.6676, 0.0569], ["Ga", 0.3336, 0.9991, 0.0564], ["Ga", 0.1663, 0.1651, 0.0571], ["Ga", 0.3344, 0.5007, 0.056], ["Ga", 0.5001, 0.8321, 0.0565], ["Ga", 0.4997, 0.3317, 0.0559], ["Ga", 0.6682, 0.666, 0.056], ["Ga", 0.8339, 0.0009, 0.0554], ["Ga", 0.6659, 0.167, 0.0571], ["Ga", 0.8315, 0.4991, 0.0557], ["Ga", 0.9995, 0.8327, 0.0549], ["Ga", 0.0, 0.3333, 0.0577], ["N", 0.0, 0.5, 0.0703], ["N", 0.1667, 0.8333, 0.0703], ["N", 0.0, 0.0, 0.0703], ["N", 0.1667, 0.3333, 0.0703], ["N", 0.3333, 0.6667, 0.0703], ["N", 0.3333, 0.1667, 0.0703], ["N", 0.5, 0.5, 0.0703], ["N", 0.6667, 0.8333, 0.0703], ["N", 0.5, 0.0, 0.0703], ["N", 0.6667, 0.3333, 0.0703], ["N", 0.8333, 0.6667, 0.0703], ["N", 0.8333, 0.1667, 0.0703], ["Ga", 0.0, 0.5, 0.1128], ["Ga", 0.1667, 0.8333, 0.1128], ["Ga", 0.0, 0.0, 0.1128], ["Ga", 0.1667, 0.3333, 0.1128], ["Ga", 0.3333, 0.6667, 0.1128], ["Ga", 0.3333, 0.1667, 0.1128], ["Ga", 0.5, 0.5, 0.1128], ["Ga", 0.6667, 0.8333, 0.1128], ["Ga", 0.5, 0.0, 0.1128], ["Ga", 0.6667, 0.3333, 0.1128], ["Ga", 0.8333, 0.6667, 0.1128], ["Ga", 0.8333, 0.1667, 0.1128], ["N", 0.1667, 0.6667, 0.1267], ["N", 0.3333, 1.0, 0.1267], ["N", 0.1667, 0.1667, 0.1267], ["N", 0.3333, 0.5, 0.1267], ["N", 0.5, 0.8333, 0.1267], ["N", 0.5, 0.3333, 0.1267], ["N", 0.6667, 0.6667, 0.1267], ["N", 0.8333, 1.0, 0.1267], ["N", 0.6667, 0.1667, 0.1267], ["N", 0.8333, 0.5, 0.1267], ["N", 0.0, 0.8333, 0.1267], ["N", 1.0, 0.3333, 0.1267], ["Ga", 0.1667, 0.6667, 0.1692], ["Ga", 0.3333, 1.0, 0.1692], ["Ga", 0.1667, 0.1667, 0.1692], ["Ga", 0.3333, 0.5, 0.1692], ["Ga", 0.5, 0.8333, 0.1692], ["Ga", 0.5, 0.3333, 0.1692], ["Ga", 0.6667, 0.6667, 0.1692], ["Ga", 0.8333, 1.0, 0.1692], ["Ga", 0.6667, 0.1667, 0.1692], ["Ga", 0.8333, 0.5, 0.1692], ["Ga", 0.0, 0.8333, 0.1692], ["Ga", 1.0, 0.3333, 0.1692], ["N", 0.0, 0.5, 0.1831], ["N", 0.1667, 0.8333, 0.1831], ["N", 0.0, 0.0, 0.1831], ["N", 0.1667, 0.3333, 0.1831], ["N", 0.3333, 0.6667, 0.1831], ["N", 0.3333, 0.1667, 0.1831], ["N", 0.5, 0.5, 0.1831], ["N", 0.6667, 0.8333, 0.1831], ["N", 0.5, 0.0, 0.1831], ["N", 0.6667, 0.3333, 0.1831], ["N", 0.8333, 0.6667, 0.1831], ["N", 0.8333, 0.1667, 0.1831], ["Ga", 0.0, 0.5, 0.2256], ["Ga", 0.1667, 0.8333, 0.2256], ["Ga", 0.0, 0.0, 0.2256], ["Ga", 0.1667, 0.3333, 0.2256], ["Ga", 0.3333, 0.6667, 0.2256], ["Ga", 0.3333, 0.1667, 0.2256], ["Ga", 0.5, 0.5, 0.2256], ["Ga", 0.6667, 0.8333, 0.2256], ["Ga", 0.5, 0.0, 0.2256], ["Ga", 0.6667, 0.3333, 0.2256], ["Ga", 0.8333, 0.6667, 0.2256], ["Ga", 0.8333, 0.1667, 0.2256], ["N", 0.1667, 0.6667, 0.2395], ["N", 0.3333, 1.0, 0.2395], ["N", 0.1667, 0.1667, 0.2395], ["N", 0.3333, 0.5, 0.2395], ["N", 0.5, 0.8333, 0.2395], ["N", 0.5, 0.3333, 0.2395], ["N", 0.6667, 0.6667, 0.2395], ["N", 0.8333, 1.0, 0.2395], ["N", 0.6667, 0.1667, 0.2395], ["N", 0.8333, 0.5, 0.2395], ["N", 0.0, 0.8333, 0.2395], ["N", 1.0, 0.3333, 0.2395], ["H", 0.3333, 1.0, 0.2617], ["H", 0.1667, 0.1667, 0.2617], ["H", 0.3333, 0.5, 0.2617], ["H", 0.5, 0.8333, 0.2617], ["H", 0.6667, 0.6667, 0.2617], ["H", 0.6667, 0.1667, 0.2617], ["H", 0.8333, 0.5, 0.2617], ["H", 0.0, 0.8333, 0.2617], ["H", 1.0, 0.3333, 0.2617], ["Al", 0.2379, 0.9774, 0.9386], ["O", 0.989, 0.6527, 0.9171], ["O", 0.1178, 0.4914, 0.9202], ["O", 0.2866, 0.958, 0.7021], ["B", 0.9611, 0.4867, 0.7966], ["Al", 0.8692, 0.5548, 0.7113], ["O", 0.5388, 0.8641, 0.9097], ["O", 0.7665, 0.7872, 0.7395], ["Al", 0.1333, 0.7974, 0.7227], ["O", 0.7361, 0.5542, 0.9077], ["Al", 0.9524, 0.9501, 0.9161], ["O", 0.0913, 0.4904, 0.8691], ["Al", 0.6762, 0.6541, 0.9362], ["O", 0.8913, 0.2287, 0.8298], ["O", 0.333, 0.6001, 0.7463], ["O", 0.8914, 0.2549, 0.8868], ["O", 0.4393, 0.5833, 0.8167], ["O", 0.408, 0.6761, 0.6485], ["O", 0.8703, 0.3979, 0.7001], ["O", 0.8195, 0.2672, 0.9684], ["Al", 0.3846, 0.8824, 0.7712], ["B", 0.8508, 0.5635, 0.9239], ["Al", 0.6355, 0.0783, 0.7245], ["Al", 0.5585, 0.1332, 0.9393], ["B", 0.8349, 0.1019, 0.8161], ["O", 0.5181, 0.9714, 0.7475], ["O", 0.695, 0.3608, 0.6509], ["O", 0.9559, 0.0741, 0.8919], ["O", 0.3987, 0.0285, 0.9206], ["O", 0.2347, 0.7499, 0.7465], ["O", 0.5435, 0.4868, 0.9606], ["O", 0.9714, 0.6007, 0.7839], ["O", 0.1267, 0.3855, 0.6477], ["O", 0.4804, 0.3039, 0.6952], ["O", 0.0418, 0.6751, 0.6914], ["B", 0.3971, 0.1097, 0.7965], ["O", 0.6592, 0.1891, 0.9086], ["O", 0.4353, 0.328, 0.9223], ["Al", 0.2981, 0.2524, 0.7648], ["O", 0.6333, 0.7769, 0.9608], ["B", 0.2305, 0.0465, 0.7134], ["O", 0.7246, 0.5848, 0.8405], ["O", 0.9533, 0.0776, 0.7271], ["O", 0.9219, 0.1001, 0.7952], ["O", 0.9551, 0.6976, 0.7373], ["O", 0.7195, 0.5581, 0.6978], ["Al", 0.9188, 0.3812, 0.7409], ["O", 0.1014, 0.4998, 0.7339], ["O", 0.2087, 0.3824, 0.6964], ["O", 0.8158, 0.463, 0.7463], ["O", 0.9849, 0.5309, 0.6486], ["Al", 0.4165, 0.913, 0.8951], ["O", 0.164, 0.2944, 0.761], ["O", 0.737, 0.0164, 0.7021], ["O", 0.567, 0.2806, 0.9586], ["O", 0.5302, 0.6191, 0.9117], ["O", 0.1996, 0.3915, 0.8137], ["B", 0.0304, 0.1786, 0.9504], ["O", 0.5412, 0.5002, 0.6476], ["O", 0.5822, 0.1137, 0.6916], ["B", 0.8488, 0.0971, 0.721], ["O", 0.779, 0.8156, 0.9118], ["Al", 0.4158, 0.0446, 0.6742], ["O", 0.7741, 0.6283, 0.7737], ["O", 0.46, 0.9509, 0.8601], ["O", 0.5589, 0.7032, 0.6887], ["B", 0.9326, 0.1748, 0.9005], ["O", 0.3369, 0.1226, 0.6509], ["B", 0.16, 0.4728, 0.8931], ["Al", 0.9568, 0.3793, 0.9431], ["Al", 0.6635, 0.0341, 0.6668], ["O", 0.5468, 0.9937, 0.9622], ["Al", 0.8494, 0.3595, 0.6638], ["O", 0.3393, 0.6974, 0.9586], ["O", 0.9609, 0.4859, 0.8265], ["O", 0.1812, 0.8204, 0.959], ["Al", 0.5821, 0.7989, 0.8142], ["B", 0.2599, 0.1708, 0.6668], ["O", 0.4041, 0.3931, 0.7368], ["B", 0.1958, 0.3547, 0.6682], ["B", 0.063, 0.6661, 0.6619], ["O", 0.1233, 0.2899, 0.9649], ["O", 0.2482, 0.7731, 0.9062], ["O", 0.7706, 0.3756, 0.8729], ["O", 0.8087, 0.1887, 0.6501], ["B", 0.5092, 0.3611, 0.9467], ["O", 0.8317, 0.4159, 0.9242], ["O", 0.8167, 0.6367, 0.9547], ["B", 0.7609, 0.3156, 0.901], ["Al", 0.1229, 0.6255, 0.8422], ["Al", 0.6059, 0.4327, 0.6717], ["O", 0.3634, 0.2143, 0.7939], ["O", 0.5056, 0.4425, 0.8683], ["B", 0.2223, 0.6176, 0.7432], ["Al", 0.0504, 0.2817, 0.7933], ["Al", 0.4147, 0.446, 0.8994], ["O", 0.1111, 0.9472, 0.7301], ["O", 0.8722, 0.8409, 0.6904], ["Al", 0.5631, 0.5749, 0.8404], ["O", 0.5147, 0.1359, 0.8113], ["Al", 0.1691, 0.664, 0.9396], ["Al", 0.7026, 0.7083, 0.704], ["O", 0.9889, 0.0378, 0.9533], ["O", 0.819, 0.1922, 0.7358], ["B", 0.7368, 0.7251, 0.7691], ["O", 0.2557, 0.2799, 0.6547], ["O", 0.2479, 0.6247, 0.8201], ["O", 0.6983, 0.9974, 0.8225], ["O", 0.1915, 0.1095, 0.6912], ["Al", 0.915, 0.355, 0.855], ["O", 0.4641, 0.8546, 0.8021], ["O", 0.8505, 0.7196, 0.6476], ["O", 0.2647, 0.1031, 0.9635], ["O", 0.6023, 0.7509, 0.8534], ["O", 0.9572, 0.2143, 0.9303], ["Al", 0.6909, 0.4845, 0.8709], ["Al", 0.9394, 0.9149, 0.7255], ["O", 0.6478, 0.8691, 0.65], ["B", 0.8774, 0.5997, 0.7626], ["O", 0.3146, 0.9838, 0.783], ["Al", 0.2499, 0.4271, 0.7325], ["Al", 0.0988, 0.7797, 0.8924], ["O", 0.6765, 0.7679, 0.7882], ["Al", 0.5113, 0.8241, 0.9474], ["O", 0.1528, 0.7821, 0.6475], ["O", 0.4964, 0.9915, 0.6474], ["O", 0.1017, 0.7559, 0.8563], ["B", 0.905, 0.8471, 0.6605], ["B", 0.4131, 0.2949, 0.7198], ["B", 0.531, 0.7403, 0.6627], ["Al", 0.6216, 0.7792, 0.8914], ["O", 0.3287, 0.1625, 0.7331], ["O", 0.0421, 0.5326, 0.9648], ["O", 0.9614, 0.3783, 0.7805], ["O", 0.1006, 0.928, 0.9111], ["O", 0.9807, 0.9739, 0.648], ["Al", 0.532, 0.0036, 0.8267], ["O", 0.2583, 0.4366, 0.8897], ["B", 0.292, 0.5298, 0.8171]]}, "structure_after_r2scan": {"lattice_angstrom": [[9.567, 5.524, 0.0], [-9.567, 5.524, 0.0], [0.0, 0.0, 46.044]], "sites_fractional": [["Ga", 0.0055, 0.5083, 0.6075], ["Ga", 0.1658, 0.8274, 0.6086], ["Ga", 0.0012, 0.9988, 0.6088], ["Ga", 0.1656, 0.3387, 0.6111], ["Ga", 0.3462, 0.6689, 0.6112], ["Ga", 0.3335, 0.1645, 0.6092], ["Ga", 0.5026, 0.5006, 0.6104], ["Ga", 0.6669, 0.8398, 0.6088], ["Ga", 0.4975, 0.9986, 0.6072], ["Ga", 0.6684, 0.3389, 0.6096], ["Ga", 0.8344, 0.6752, 0.6089], ["Ga", 0.8335, 0.1718, 0.6088], ["N", 0.1771, 0.6661, 0.5953], ["N", 0.3298, 0.9974, 0.5953], ["N", 0.1672, 0.1696, 0.5968], ["N", 0.3357, 0.4989, 0.5961], ["N", 0.5017, 0.8362, 0.594], ["N", 0.4994, 0.3304, 0.5958], ["N", 0.6668, 0.6729, 0.5954], ["N", 0.8354, 0.0055, 0.596], ["N", 0.6656, 0.1701, 0.5955], ["N", 0.8345, 0.5063, 0.5955], ["N", 0.0048, 0.8352, 0.5941], ["N", 0.9977, 0.3368, 0.5952], ["Ga", 0.1691, 0.6667, 0.553], ["Ga", 0.3325, 0.9995, 0.5528], ["Ga", 0.1668, 0.1675, 0.5537], ["Ga", 0.3337, 0.5, 0.5538], ["Ga", 0.4997, 0.8328, 0.5525], ["Ga", 0.5, 0.3331, 0.5533], ["Ga", 0.6664, 0.6675, 0.5532], ["Ga", 0.8333, 0.0005, 0.5531], ["Ga", 0.6666, 0.1675, 0.553], ["Ga", 0.8331, 0.501, 0.553], ["Ga", 0.0007, 0.8334, 0.5525], ["Ga", 1.0, 0.3336, 0.5529], ["N", 0.0, 0.5, 0.5391], ["N", 0.1667, 0.8333, 0.5391], ["N", 0.0, 0.0, 0.5391], ["N", 0.1667, 0.3333, 0.5391], ["N", 0.3333, 0.6667, 0.5391], ["N", 0.3333, 0.1667, 0.5391], ["N", 0.5, 0.5, 0.5391], ["N", 0.6667, 0.8333, 0.5391], ["N", 0.5, 0.0, 0.5391], ["N", 0.6667, 0.3333, 0.5391], ["N", 0.8333, 0.6667, 0.5391], ["N", 0.8333, 0.1667, 0.5391], ["Ga", 0.0, 0.5, 0.4966], ["Ga", 0.1667, 0.8333, 0.4966], ["Ga", 0.0, 0.0, 0.4966], ["Ga", 0.1667, 0.3333, 0.4966], ["Ga", 0.3333, 0.6667, 0.4966], ["Ga", 0.3333, 0.1667, 0.4966], ["Ga", 0.5, 0.5, 0.4966], ["Ga", 0.6667, 0.8333, 0.4966], ["Ga", 0.5, 0.0, 0.4966], ["Ga", 0.6667, 0.3333, 0.4966], ["Ga", 0.8333, 0.6667, 0.4966], ["Ga", 0.8333, 0.1667, 0.4966], ["N", 0.1667, 0.6667, 0.4827], ["N", 0.3333, 1.0, 0.4827], ["N", 0.1667, 0.1667, 0.4827], ["N", 0.3333, 0.5, 0.4827], ["N", 0.5, 0.8333, 0.4827], ["N", 0.5, 0.3333, 0.4827], ["N", 0.6667, 0.6667, 0.4827], ["N", 0.8333, 1.0, 0.4827], ["N", 0.6667, 0.1667, 0.4827], ["N", 0.8333, 0.5, 0.4827], ["N", 0.0, 0.8333, 0.4827], ["N", 1.0, 0.3333, 0.4827], ["Ga", 0.1667, 0.6667, 0.4401], ["Ga", 0.3333, 1.0, 0.4401], ["Ga", 0.1667, 0.1667, 0.4401], ["Ga", 0.3333, 0.5, 0.4401], ["Ga", 0.5, 0.8333, 0.4401], ["Ga", 0.5, 0.3333, 0.4401], ["Ga", 0.6667, 0.6667, 0.4401], ["Ga", 0.8333, 1.0, 0.4401], ["Ga", 0.6667, 0.1667, 0.4401], ["Ga", 0.8333, 0.5, 0.4401], ["Ga", 0.0, 0.8333, 0.4401], ["Ga", 1.0, 0.3333, 0.4401], ["N", 0.0, 0.5, 0.4262], ["N", 0.1667, 0.8333, 0.4262], ["N", 0.0, 0.0, 0.4262], ["N", 0.1667, 0.3333, 0.4262], ["N", 0.3333, 0.6667, 0.4262], ["N", 0.3333, 0.1667, 0.4262], ["N", 0.5, 0.5, 0.4262], ["N", 0.6667, 0.8333, 0.4262], ["N", 0.5, 0.0, 0.4262], ["N", 0.6667, 0.3333, 0.4262], ["N", 0.8333, 0.6667, 0.4262], ["N", 0.8333, 0.1667, 0.4262], ["Ga", 0.0, 0.5, 0.3837], ["Ga", 0.1667, 0.8333, 0.3837], ["Ga", 0.0, 0.0, 0.3837], ["Ga", 0.1667, 0.3333, 0.3837], ["Ga", 0.3333, 0.6667, 0.3837], ["Ga", 0.3333, 0.1667, 0.3837], ["Ga", 0.5, 0.5, 0.3837], ["Ga", 0.6667, 0.8333, 0.3837], ["Ga", 0.5, 0.0, 0.3837], ["Ga", 0.6667, 0.3333, 0.3837], ["Ga", 0.8333, 0.6667, 0.3837], ["Ga", 0.8333, 0.1667, 0.3837], ["N", 0.1667, 0.6667, 0.3698], ["N", 0.3333, 1.0, 0.3698], ["N", 0.1667, 0.1667, 0.3698], ["N", 0.3333, 0.5, 0.3698], ["N", 0.5, 0.8333, 0.3698], ["N", 0.5, 0.3333, 0.3698], ["N", 0.6667, 0.6667, 0.3698], ["N", 0.8333, 1.0, 0.3698], ["N", 0.6667, 0.1667, 0.3698], ["N", 0.8333, 0.5, 0.3698], ["N", 0.0, 0.8333, 0.3698], ["N", 1.0, 0.3333, 0.3698], ["H", 0.3333, 1.0, 0.3477], ["H", 0.1667, 0.1667, 0.3477], ["H", 0.3333, 0.5, 0.3477], ["H", 0.5, 0.8333, 0.3477], ["H", 0.6667, 0.6667, 0.3477], ["H", 0.6667, 0.1667, 0.3477], ["H", 0.8333, 0.5, 0.3477], ["H", 0.0, 0.8333, 0.3477], ["H", 1.0, 0.3333, 0.3477], ["Ga", 0.0005, 0.5004, 0.0022], ["Ga", 0.1691, 0.8308, 0.9991], ["Ga", 0.0011, 0.0007, 0.998], ["Ga", 0.1618, 0.3285, 0.0028], ["Ga", 0.3299, 0.666, 0.9995], ["Ga", 0.3247, 0.1555, 0.9998], ["Ga", 0.5056, 0.4982, 0.001], ["Ga", 0.6658, 0.8276, 0.001], ["Ga", 0.503, 0.9968, 0.0021], ["Ga", 0.6607, 0.3275, 0.9993], ["Ga", 0.8341, 0.67, 0.9972], ["Ga", 0.8328, 0.1768, 0.9994], ["N", 0.1679, 0.6677, 0.0153], ["N", 0.3351, 0.9952, 0.0143], ["N", 0.1626, 0.1624, 0.0147], ["N", 0.3346, 0.4986, 0.0119], ["N", 0.4995, 0.8288, 0.0146], ["N", 0.4929, 0.3258, 0.0139], ["N", 0.6681, 0.6646, 0.0151], ["N", 0.8334, 0.0026, 0.0113], ["N", 0.6636, 0.1667, 0.0149], ["N", 0.828, 0.4985, 0.012], ["N", 0.0029, 0.836, 0.0123], ["N", 0.0006, 0.3351, 0.0163], ["Ga", 0.1674, 0.6676, 0.0567], ["Ga", 0.3334, 0.9991, 0.0563], ["Ga", 0.1659, 0.1653, 0.0566], ["Ga", 0.3339, 0.5005, 0.0558], ["Ga", 0.4997, 0.8326, 0.0566], ["Ga", 0.4988, 0.3317, 0.0562], ["Ga", 0.6675, 0.6665, 0.0567], ["Ga", 0.8341, 0.0011, 0.0552], ["Ga", 0.6665, 0.1672, 0.0567], ["Ga", 0.8319, 0.5, 0.0555], ["Ga", 0.0005, 0.8339, 0.0553], ["Ga", 0.9997, 0.3335, 0.0574], ["N", 0.0, 0.5, 0.0703], ["N", 0.1667, 0.8333, 0.0703], ["N", 0.0, 0.0, 0.0703], ["N", 0.1667, 0.3333, 0.0703], ["N", 0.3333, 0.6667, 0.0703], ["N", 0.3333, 0.1667, 0.0703], ["N", 0.5, 0.5, 0.0703], ["N", 0.6667, 0.8333, 0.0703], ["N", 0.5, 0.0, 0.0703], ["N", 0.6667, 0.3333, 0.0703], ["N", 0.8333, 0.6667, 0.0703], ["N", 0.8333, 0.1667, 0.0703], ["Ga", 0.0, 0.5, 0.1128], ["Ga", 0.1667, 0.8333, 0.1128], ["Ga", 0.0, 0.0, 0.1128], ["Ga", 0.1667, 0.3333, 0.1128], ["Ga", 0.3333, 0.6667, 0.1128], ["Ga", 0.3333, 0.1667, 0.1128], ["Ga", 0.5, 0.5, 0.1128], ["Ga", 0.6667, 0.8333, 0.1128], ["Ga", 0.5, 0.0, 0.1128], ["Ga", 0.6667, 0.3333, 0.1128], ["Ga", 0.8333, 0.6667, 0.1128], ["Ga", 0.8333, 0.1667, 0.1128], ["N", 0.1667, 0.6667, 0.1267], ["N", 0.3333, 1.0, 0.1267], ["N", 0.1667, 0.1667, 0.1267], ["N", 0.3333, 0.5, 0.1267], ["N", 0.5, 0.8333, 0.1267], ["N", 0.5, 0.3333, 0.1267], ["N", 0.6667, 0.6667, 0.1267], ["N", 0.8333, 1.0, 0.1267], ["N", 0.6667, 0.1667, 0.1267], ["N", 0.8333, 0.5, 0.1267], ["N", 0.0, 0.8333, 0.1267], ["N", 1.0, 0.3333, 0.1267], ["Ga", 0.1667, 0.6667, 0.1692], ["Ga", 0.3333, 1.0, 0.1692], ["Ga", 0.1667, 0.1667, 0.1692], ["Ga", 0.3333, 0.5, 0.1692], ["Ga", 0.5, 0.8333, 0.1692], ["Ga", 0.5, 0.3333, 0.1692], ["Ga", 0.6667, 0.6667, 0.1692], ["Ga", 0.8333, 1.0, 0.1692], ["Ga", 0.6667, 0.1667, 0.1692], ["Ga", 0.8333, 0.5, 0.1692], ["Ga", 0.0, 0.8333, 0.1692], ["Ga", 1.0, 0.3333, 0.1692], ["N", 0.0, 0.5, 0.1831], ["N", 0.1667, 0.8333, 0.1831], ["N", 0.0, 0.0, 0.1831], ["N", 0.1667, 0.3333, 0.1831], ["N", 0.3333, 0.6667, 0.1831], ["N", 0.3333, 0.1667, 0.1831], ["N", 0.5, 0.5, 0.1831], ["N", 0.6667, 0.8333, 0.1831], ["N", 0.5, 0.0, 0.1831], ["N", 0.6667, 0.3333, 0.1831], ["N", 0.8333, 0.6667, 0.1831], ["N", 0.8333, 0.1667, 0.1831], ["Ga", 0.0, 0.5, 0.2256], ["Ga", 0.1667, 0.8333, 0.2256], ["Ga", 0.0, 0.0, 0.2256], ["Ga", 0.1667, 0.3333, 0.2256], ["Ga", 0.3333, 0.6667, 0.2256], ["Ga", 0.3333, 0.1667, 0.2256], ["Ga", 0.5, 0.5, 0.2256], ["Ga", 0.6667, 0.8333, 0.2256], ["Ga", 0.5, 0.0, 0.2256], ["Ga", 0.6667, 0.3333, 0.2256], ["Ga", 0.8333, 0.6667, 0.2256], ["Ga", 0.8333, 0.1667, 0.2256], ["N", 0.1667, 0.6667, 0.2395], ["N", 0.3333, 1.0, 0.2395], ["N", 0.1667, 0.1667, 0.2395], ["N", 0.3333, 0.5, 0.2395], ["N", 0.5, 0.8333, 0.2395], ["N", 0.5, 0.3333, 0.2395], ["N", 0.6667, 0.6667, 0.2395], ["N", 0.8333, 1.0, 0.2395], ["N", 0.6667, 0.1667, 0.2395], ["N", 0.8333, 0.5, 0.2395], ["N", 0.0, 0.8333, 0.2395], ["N", 1.0, 0.3333, 0.2395], ["H", 0.3333, 1.0, 0.2617], ["H", 0.1667, 0.1667, 0.2617], ["H", 0.3333, 0.5, 0.2617], ["H", 0.5, 0.8333, 0.2617], ["H", 0.6667, 0.6667, 0.2617], ["H", 0.6667, 0.1667, 0.2617], ["H", 0.8333, 0.5, 0.2617], ["H", 0.0, 0.8333, 0.2617], ["H", 1.0, 0.3333, 0.2617], ["Al", 0.2409, 0.9733, 0.9386], ["O", 0.9997, 0.6339, 0.9171], ["O", 0.1452, 0.4928, 0.921], ["O", 0.2882, 0.9542, 0.7023], ["B", 0.9661, 0.4773, 0.7961], ["Al", 0.8728, 0.5523, 0.7117], ["O", 0.5365, 0.8536, 0.9092], ["O", 0.7754, 0.7877, 0.7394], ["Al", 0.1358, 0.7945, 0.7232], ["O", 0.7627, 0.523, 0.9008], ["Al", 0.9494, 0.9311, 0.9172], ["O", 0.085, 0.4605, 0.8709], ["Al", 0.6775, 0.6734, 0.9408], ["O", 0.9173, 0.2135, 0.8266], ["O", 0.3329, 0.593, 0.7471], ["O", 0.865, 0.2065, 0.8824], ["O", 0.4483, 0.5687, 0.8156], ["O", 0.4109, 0.6763, 0.6488], ["O", 0.8731, 0.396, 0.6998], ["O", 0.8335, 0.2485, 0.9641], ["Al", 0.389, 0.8747, 0.7708], ["B", 0.8744, 0.5187, 0.9112], ["Al", 0.6355, 0.0728, 0.7243], ["Al", 0.5637, 0.1359, 0.9385], ["B", 0.8403, 0.0842, 0.8126], ["O", 0.5221, 0.9593, 0.7469], ["O", 0.6964, 0.3607, 0.6509], ["O", 0.9533, 0.0466, 0.89], ["O", 0.4017, 0.0301, 0.92], ["O", 0.2377, 0.7448, 0.7464], ["O", 0.5638, 0.4941, 0.9619], ["O", 0.9704, 0.5911, 0.7849], ["O", 0.1316, 0.3857, 0.6481], ["O", 0.4826, 0.3044, 0.6951], ["O", 0.0447, 0.6742, 0.6914], ["B", 0.405, 0.1046, 0.7955], ["O", 0.6583, 0.1677, 0.9077], ["O", 0.449, 0.3294, 0.9237], ["Al", 0.3041, 0.2497, 0.7652], ["O", 0.6227, 0.7808, 0.9619], ["B", 0.2338, 0.044, 0.7138], ["O", 0.7217, 0.55, 0.836], ["O", 0.9596, 0.0831, 0.7245], ["O", 0.9193, 0.0833, 0.7901], ["O", 0.9615, 0.6912, 0.7381], ["O", 0.7242, 0.5577, 0.6978], ["Al", 0.9203, 0.3761, 0.7404], ["O", 0.1029, 0.4949, 0.7333], ["O", 0.2172, 0.3821, 0.6965], ["O", 0.8175, 0.4572, 0.7464], ["O", 0.9866, 0.531, 0.6486], ["Al", 0.4246, 0.9161, 0.8945], ["O", 0.1663, 0.2855, 0.7605], ["O", 0.7375, 0.0132, 0.7014], ["O", 0.5834, 0.2864, 0.959], ["O", 0.5386, 0.6099, 0.9124], ["O", 0.2042, 0.3845, 0.8122], ["B", 0.0341, 0.1739, 0.948], ["O", 0.5434, 0.5007, 0.6476], ["O", 0.5813, 0.1097, 0.6918], ["B", 0.8506, 0.0966, 0.7197], ["O", 0.7742, 0.8078, 0.912], ["Al", 0.4158, 0.0396, 0.6743], ["O", 0.777, 0.6235, 0.7733], ["O", 0.4678, 0.9492, 0.8594], ["O", 0.5654, 0.7045, 0.6886], ["B", 0.9311, 0.1487, 0.8973], ["O", 0.3387, 0.1192, 0.651], ["B", 0.1716, 0.4602, 0.8938], ["Al", 0.9809, 0.3693, 0.9426], ["Al", 0.6646, 0.0334, 0.6665], ["O", 0.5425, 0.9951, 0.962], ["Al", 0.8506, 0.3594, 0.6636], ["O", 0.339, 0.6982, 0.9592], ["O", 0.9761, 0.4721, 0.8258], ["O", 0.1819, 0.817, 0.9593], ["Al", 0.5796, 0.7818, 0.8139], ["B", 0.2624, 0.1679, 0.667], ["O", 0.409, 0.3905, 0.7375], ["B", 0.2005, 0.3533, 0.6684], ["B", 0.0649, 0.6661, 0.662], ["O", 0.109, 0.2885, 0.9641], ["O", 0.2569, 0.7754, 0.9066], ["O", 0.7653, 0.332, 0.8668], ["O", 0.8095, 0.1888, 0.6499], ["B", 0.5272, 0.3684, 0.9474], ["O", 0.8673, 0.3883, 0.915], ["O", 0.8308, 0.7092, 0.9594], ["B", 0.7748, 0.2684, 0.8947], ["Al", 0.1275, 0.6048, 0.8448], ["Al", 0.6079, 0.4331, 0.6718], ["O", 0.3704, 0.2088, 0.7938], ["O", 0.5142, 0.4292, 0.8679], ["B", 0.2235, 0.612, 0.7429], ["Al", 0.0505, 0.2696, 0.7929], ["Al", 0.4277, 0.4389, 0.899], ["O", 0.1136, 0.9453, 0.7305], ["O", 0.8787, 0.8415, 0.6904], ["Al", 0.572, 0.5596, 0.8394], ["O", 0.5242, 0.1295, 0.8098], ["Al", 0.1723, 0.6595, 0.9395], ["Al", 0.7092, 0.7089, 0.704], ["O", 0.9913, 0.0354, 0.9526], ["O", 0.8183, 0.1882, 0.735], ["B", 0.7424, 0.7219, 0.7688], ["O", 0.2573, 0.2761, 0.6547], ["O", 0.269, 0.616, 0.8274], ["O", 0.7043, 0.989, 0.8213], ["O", 0.1953, 0.1077, 0.6916], ["Al", 0.9208, 0.3316, 0.8519], ["O", 0.4647, 0.843, 0.802], ["O", 0.8511, 0.7204, 0.6475], ["O", 0.2684, 0.1024, 0.9629], ["O", 0.6079, 0.735, 0.853], ["O", 0.9822, 0.2142, 0.9242], ["Al", 0.692, 0.4485, 0.8662], ["Al", 0.9451, 0.9207, 0.7253], ["O", 0.6508, 0.8693, 0.6497], ["B", 0.8797, 0.5928, 0.7629], ["O", 0.3208, 0.9782, 0.7821], ["Al", 0.2516, 0.421, 0.7329], ["Al", 0.1037, 0.7714, 0.8927], ["O", 0.6801, 0.7628, 0.7876], ["Al", 0.5059, 0.8279, 0.9471], ["O", 0.1541, 0.7829, 0.6476], ["O", 0.4978, 0.9898, 0.6473], ["O", 0.0975, 0.7318, 0.8573], ["B", 0.9088, 0.8481, 0.6604], ["B", 0.4172, 0.2933, 0.72], ["B", 0.5353, 0.7403, 0.6627], ["Al", 0.6202, 0.767, 0.891], ["O", 0.3339, 0.16, 0.7332], ["O", 0.0443, 0.5236, 0.964], ["O", 0.9642, 0.37, 0.7794], ["O", 0.0997, 0.9141, 0.9116], ["O", 0.985, 0.9751, 0.6481], ["Al", 0.5387, 0.996, 0.8257], ["O", 0.2688, 0.4241, 0.8888], ["B", 0.3017, 0.5182, 0.8185]]}, "definitions": "The barrier for holes is the channel's valence edge less the insulator's, and that for electrons is the insulator's conduction edge less the channel's. By our own rule, the glass's valence edge passes over one filled level for every 20 anions, which in oxides usually puts it 0.2 to 0.7 eV under the highest, and with nitrogen can put it further. Its conduction edge passes over up to as many empty levels that are spread over fewer than ten atoms.", "run_times": ["r²SCAN and HSE06 on the channel's crystal (4 atoms): 11 s on 16 vCPUs (Intel Xeon).", "melt, quench and vibrations of the glass with PET-MAD, 6 runs (125 atoms): 1,230 to 2,895 s each on 4 vCPUs (AMD EPYC, Intel Xeon).", "r²SCAN relaxation of the glass in the DFT code, 6 runs (125 atoms): 151 to 278 s each on 16 vCPUs (AMD EPYC).", "levels of the glass in the DFT code, once with HSE06 and twice with dielectric-dependent PBE0, 6 runs (125 atoms): 172 to 465 s each on 16 vCPUs (AMD EPYC, Intel Xeon).", "melt and quench of the insulator on the channel with PET-MAD, 10 runs (307 atoms): 776 to 2,250 s each on 16 vCPUs (AMD EPYC, Intel Xeon).", "r²SCAN relaxation of the stack in the DFT code, 10 runs (397 atoms): 310 to 923 s each on 16 vCPUs (AMD EPYC)."]}